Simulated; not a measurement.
{"formula": "La2Rh2Ga", "space_group": "Cmce", "property": "Raman spectrum", "method": {"name": "harmonic modes at Γ, from force constants by perturbation theory in r²SCAN", "program": "The DFT code, with our own scripts for the modes and their symmetries", "known_error": "In our tests on 8 metals, half of 23 measured Raman lines were met within 2.1%, but three were 13 to 15% off."}, "notes": ["The lines' areas aren't calculated.", "The k-points can move a metal's low modes far: in our tests a denser mesh raised one by half in one metal, and made a large imaginary one real in another.", "Wavevectors q are in the reciprocal axes of the conventional cell. After ≡ comes the shortest equivalent one."], "caution": "Some of these results are doubtful; see the notes after them.", "structure": {"cell": {"a": 5.98, "b": 10.151, "c": 7.257}, "sites": [["La", "8f", 0, 0.1613, 0.4086], ["Rh", "8e", 0.25, 0.4014, 0.25], ["Ga", "4a", 0, 0, 0]], "relaxed_in": "r²SCAN", "starting_structure": "a calculated one from the Open Quantum Materials Database"}, "values": {"lines_allowed_by_symmetry": 12, "strongest_line_cm-1": null, "strongest_line_percent_of_area": null, "strongest_line_efficiency_1e-9_per_cm_per_sr": null, "total_efficiency_1e-9_per_cm_per_sr": null, "lines": [{"frequency_cm-1": 43, "symmetry": "B3g", "kinetic_energy_and_motion": "La 58%, Rh 42%"}, {"frequency_cm-1": 62, "symmetry": "B1g", "kinetic_energy_and_motion": "Rh 92%"}, {"frequency_cm-1": 80, "symmetry": "Ag", "kinetic_energy_and_motion": "Rh 82%, La 18%"}, {"frequency_cm-1": 86, "symmetry": "B2g", "kinetic_energy_and_motion": "Rh 98%"}, {"frequency_cm-1": 89, "symmetry": "Ag", "kinetic_energy_and_motion": "La 99%"}, {"frequency_cm-1": 91, "symmetry": "B3g", "kinetic_energy_and_motion": "La 89%"}, {"frequency_cm-1": 92, "symmetry": "B1g", "kinetic_energy_and_motion": "La 92%"}, {"frequency_cm-1": 110, "symmetry": "Ag", "kinetic_energy_and_motion": "La 83%, Rh 17%"}, {"frequency_cm-1": 114, "symmetry": "B3g", "kinetic_energy_and_motion": "Rh 55%, La 45%"}, {"frequency_cm-1": 116, "symmetry": "B1g", "kinetic_energy_and_motion": "Rh 100%"}, {"frequency_cm-1": 122, "symmetry": "B2g", "kinetic_energy_and_motion": "La 98%"}, {"frequency_cm-1": 156, "symmetry": "B3g", "kinetic_energy_and_motion": "Rh 92%"}], "optical_modes_by_where_symmetry_allows_them": {"Raman": "3Ag + 3B1g + 2B2g + 4B3g", "infrared": "5B1u + 4B2u + 3B3u", "neither Raman nor infrared": "3Au"}}, "ground_state": {"method": "r²SCAN", "program": "dft", "energy_above_hull_meV_per_atom": 20, "magnetic_order": "none"}, "notes_on_the_results": {"notes": ["In r²SCAN the crystal has no gap, so any laser would be in resonance.", "Its harmonic spectrum, by frozen waves, has a mode of 16i cm⁻¹ at the zone-boundary point q = (1, 0, 0) ≡ (0, 1, 0), so the crystal may distort at 0 K, and all of this is for the undistorted structure.", "The remaining notes are on the crystal's structure and ground state.", "Another structure of this formula, one from Alexandria in space group C2/c, lies 18 meV per atom below the crystal."]}, "run_times": {"this_property": ["r²SCAN DFPT Γ-point phonons with their ground state (10 atoms, 480 k-points): 52 min on 16 vCPUs (Intel Xeon)."]}}